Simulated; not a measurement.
{"formula": "NaHoP4O12", "space_group": "P2_1/c", "property": "relaxed structure and formation energy", "method": {"name": "r²SCAN", "program": "our DFT code", "known_error": "On compounds of trivalent lanthanides with 4f in the core in our tests, it missed measured volumes by 1.5% and five formation enthalpies by 0.1 eV per atom on average. Its competing phases and elements may have used any of our builds. Put on one zero, their energies agreed within 0.13 meV per atom in nine of ten, but about one magnetic run in fifty ended in another state."}, "notes": ["A learned potential took the relaxation's first steps, and DFT finished it. No distortion of lower symmetry was looked for, except any that an order of spins or orbitals brings, so the crystal may be unstable against one.", "The hull is built from a list of measured and predicted phases of these elements, in the same method. Most of those were relaxed by a learned potential and then loosely by DFT, which in a few left the potential's cell as it was.", "A label such as P1 counts that element's sites, in the structure's order.", "The formation energy is relative to bcc Na, hcp Ho (taken without spin, though weak 5d moments would lower that metal by about 20 meV per atom in r²SCAN with 4f frozen), black P (measured enthalpies usually start from red P or else from white P, which lies higher) and O₂ molecules.", "Our list of phases has no other structure of this formula, so none was compared.", "Ho is calculated as trivalent, with its 4f electrons held in the core, so their moment and levels are left out. Its PAW file is pslibrary's, regenerated with an added f projector that was set by agreement with VASP.", "Holding 4f in the core leaves false steps in formation energy from one lanthanide to the next. In our tests against measurement, and relative to La₂O₃, the sesquioxides in plain r²SCAN are bound too weakly by 0.4 eV for each Pr, 0.25 for Nd and 0.1 for Sm, and too strongly by up to 0.1 for Tb to Er and 0.2 for Tm. Gd's and Lu's, with 4f in the valence, are 0.15 and 0.2 too weak on that scale. The steps are smaller in alloys. The energy above the hull mostly cancels these steps. A frozen 4f shell overstates the lanthanides' contraction. In our r²SCAN tests against measured cells, insulators' volumes were typically 2% too large with Pr or Nd and 1 to 2% too small with Dy to Tm, against 0.5% too large with Y, La or Lu.", "The gap in r²SCAN is usually too narrow, but the 4f levels that are left out, above all Pr's and Tb's, can really lie inside a wide gap, and make the real one narrower still."], "values": {"formation_energy_eV_per_atom": -2.658, "energy_above_hull_meV_per_atom": 0, "band_gap_eV": 6.52, "gap_is_direct": true, "least_direct_gap_eV": 6.52, "density_g_per_cm3": 3.73, "volume_Å3_per_atom": 12.48, "magnetic_order_without_4f_moments": "none", "dimensions_of_bonding": 3, "is_polar": false, "nearest_neighbours_Å": {"P–O": 1.48, "Ho–O": 2.29, "Na–O": 2.35}, "neighbours": {"Na": "10 O at 2.35 to 3.23 Å [1 more O at 3.77 Å]", "Ho": "8 O at 2.29 to 2.43 Å", "P1, P2, P3 and P4": "4 O at 1.48 to 1.61 Å", "O1, O7 and O10": "2 P at 1.58 to 1.61 Å (130 to 140° apart)", "O2": "2 P at 1.59 and 1.60 Å (133° apart) and 1 Na at 2.96 Å", "O3, O4, O5, O8 and O9": "1 P at 1.49 to 1.50 Å, 1 Na at 2.35 to 2.53 Å and 1 Ho at 2.35 to 2.43 Å", "O6 and O11": "1 P at 1.48 to 1.49 Å, 1 Ho at 2.29 to 2.31 Å and 1 Na at 2.98 to 3.17 Å", "O12": "1 P at 1.49 Å, 1 Ho at 2.32 Å and 1 Na at 2.75 Å"}, "shortest_distances_of_other_pairs_Å": {"Na–P": 2.94, "Na–Ho": 3.57}, "lowest_mixture_of_other_formulas": [{"formula": "HoP3O9", "space_group": "Cc", "share_of_atoms": 0.722, "formation_energy_eV_per_atom": -2.733, "structure_is_by_analogy": true}, {"formula": "NaPO3", "space_group": "P-1", "share_of_atoms": 0.278, "formation_energy_eV_per_atom": -2.407, "structure_is_from": "the Materials Project"}], "energy_above_that_mixture_meV_per_atom": -15}, "structure": {"cell": {"a": 7.151, "b": 12.991, "c": 11.957, "beta": 126.04}, "sites": [["Na", "4e", 0.0615, 0.2228, 0.0617], ["Ho", "4e", 0.4636, 0.2189, 0.9766], ["P", "4e", 0.0054, 0.6035, 0.2558], ["P", "4e", 0.1117, 0.6152, 0.7368], ["P", "4e", 0.3455, 0.6291, 0.1969], ["P", "4e", 0.4336, 0.0915, 0.7017], ["O", "4e", 0.0741, 0.5123, 0.792], ["O", "4e", 0.0937, 0.6279, 0.1636], ["O", "4e", 0.1017, 0.1491, 0.8973], ["O", "4e", 0.1936, 0.6109, 0.4071], ["O", "4e", 0.2057, 0.1676, 0.2973], ["O", "4e", 0.2225, 0.689, 0.8538], ["O", "4e", 0.2906, 0.5807, 0.7049], ["O", "4e", 0.3334, 0.7125, 0.1075], ["O", "4e", 0.3474, 0.1637, 0.584], ["O", "4e", 0.3531, 0.5214, 0.1352], ["O", "4e", 0.366, 0.1114, 0.7962], ["O", "4e", 0.4758, 0.1327, 0.151]], "relaxed_in": "r²SCAN", "before_relaxation": {"source": "a calculated one from the Materials Project", "space_group": "P2_1/c", "cell": {"a": 7.241, "b": 13.162, "c": 12.164, "beta": 126.33}, "sites": [["Na", "4e", 0.0635, 0.2224, 0.0631], ["Ho", "4e", 0.4644, 0.2194, 0.977], ["P", "4e", 0.0061, 0.6026, 0.2553], ["P", "4e", 0.1118, 0.6154, 0.7372], ["P", "4e", 0.3453, 0.6284, 0.1976], ["P", "4e", 0.4339, 0.0919, 0.7014], ["O", "4e", 0.074, 0.5128, 0.7914], ["O", "4e", 0.0937, 0.6256, 0.1636], ["O", "4e", 0.1022, 0.1485, 0.8967], ["O", "4e", 0.1951, 0.6107, 0.4058], ["O", "4e", 0.2049, 0.1668, 0.2994], ["O", "4e", 0.223, 0.6886, 0.854], ["O", "4e", 0.2901, 0.581, 0.7058], ["O", "4e", 0.3306, 0.7101, 0.1063], ["O", "4e", 0.3465, 0.1626, 0.5833], ["O", "4e", 0.3545, 0.521, 0.1372], ["O", "4e", 0.3691, 0.113, 0.7959], ["O", "4e", 0.476, 0.1342, 0.1512]]}}, "notes_on_the_results": {"notes": ["Through its 10 O, Na shares faces with 2 Ho, edges with 1 Ho and 4 P, and corners with 4 P. Through its 8 O, Ho shares faces with 2 Na, an edge with 1 Na, and corners with 8 P. Through its 4 O, each P shares an edge with 1 Na, and corners with 1 Na, 2 Ho and 2 P (P–O–P 130 to 140°).", "The relaxed crystal is itself among the listed phases, one from the Materials Project, and the Materials Project or the COD lists a sample in its space group.", "No moments survive from a start with parallel spins.", "The band gap is direct, at Γ. The valence bands are as high at a point near k = (0.25, 0, −0.25), to within 0.01 eV. Here k is in the reciprocal axes of the conventional cell."]}, "run_times": {"relaxation_and_ground_state": ["The learned potential PET-OMat, first guess at the structure, which DFT may not use (72 atoms): 25 s on 4 vCPUs (AMD EPYC).", "Our DFT code, r²SCAN single point, 2 runs (72 atoms): 21 s (12 k-points, spin-polarised) and 24 s (48 k-points) on 16 vCPUs (AMD EPYC).", "Our DFT code, r²SCAN relaxation (72 atoms, 12 k-points, 7 steps): 26 s on 16 vCPUs (AMD EPYC).", "Our DFT code, r²SCAN single point with band energies, 3 runs (72 atoms, 12 k-points): from 17 s (bands at 22 k-points) to 50 s (bands at 57 k-points) on 16 vCPUs (AMD EPYC), summing to 86 s.", "Together these used 44 vCPU-minutes."]}}